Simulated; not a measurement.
{"formula": "Bi2InTe4", "space_group": "R-3m", "property": "electron–phonon coupling and superconductivity", "method": {"name": "Harmonic phonons and their coupling to the electrons by linear response in PBEsol, with spin–orbit coupling, and then the isotropic Eliashberg equations, with an assumed μ* of 0.13, the conventional value (arXiv:cond-mat/9604124), which we take at the phonons' root mean square energy", "program": "dft", "known_error": "In our tests on 11 heavy superconductors it gave 0.4 to 3.4 times the measured transition temperatures, and typically 0.8 times."}, "notes": ["The mesh of phonons stands for a supercell 17 Å wide. The electrons' smearing of 0.4 eV, with which the phonons were calculated, can hide a weak charge-density wave. For the sums over the Fermi surface, the phonons and their coupling were interpolated onto a much denser mesh.", "Our own script gets the gap at 0 K, which is Δ and not 2Δ, from the isotropic transition by Mitrović's fit, the coherence length from that gap, and the penetration depth from λ and the plasma energy, as means over directions for a crystal without defects.", "It's in PBEsol since we don't run r²SCAN's linear response with spin–orbit coupling."], "caution": "Some of these results are doubtful; see the notes after them.", "structure": {"cell": {"a": 4.366, "c": 42.356}, "sites": [["Bi", "6c", 0, 0, 0.4247], ["In", "3a", 0, 0, 0], ["Te", "6c", 0, 0, 0.1323], ["Te", "6c", 0, 0, 0.2912]], "relaxed_in": "r²SCAN+rVV10", "starting_structure": "a calculated one from the Alexandria database"}, "values": {"electron_phonon_coupling_lambda": 1.25, "lambda_by_the_element_that_moves": {"Bi": 0.41, "In": 0.16, "Te": 0.68}, "three_lowest_branches_share_of_lambda_percent": 22, "most_strongly_coupled_share_of_the_zone_that_gives_half_of_lambda_percent": 47, "superconducting_temperature_K": 7.4, "superconducting_temperature_at_other_mu_star_K": {"0.10": 8.5, "0.16": 6.3}, "superconducting_temperature_anisotropic_K": 7.7, "superconducting_temperature_by_mcmillans_formula_K": 7.1, "superconducting_temperature_by_allen_and_dynes_formula_K": 7.7, "superconducting_gap_meV": 1.3, "gap_spread_percent": 15, "london_penetration_depth_nm": 82, "coherence_length_nm": 33, "sommerfeld_coefficient_with_phonon_enhancement_mJ_per_K2_per_mol_of_formula_units": 27, "states_of_both_spins_at_fermi_level_per_eV_per_atom": 0.74, "plasma_energy_eV": 3.6, "root_mean_square_fermi_speed_1e6_m_per_s": 0.47, "coupling_weighted_logarithmic_mean_phonon_energy_meV": 7.3, "coupling_weighted_root_mean_square_phonon_energy_meV": 8.7, "lambda_times_mean_square_phonon_energy_meV2": 95, "phonon_energy_below_which_half_of_lambda_lies_meV": 8.7, "highest_phonon_energy_meV": 16}, "ground_state": {"method": "r²SCAN+rVV10", "program": "dft", "energy_above_hull_meV_per_atom": 35, "magnetic_order": "none"}, "notes_on_the_results": {"notes": ["The values aren't for the structure given, but for the one to which it relaxes again in PBEsol without dispersion forces or spin–orbit coupling, where its volume is 3.5% smaller, its cell's proportions change by 4% and its atoms move by up to 0.16 Å.", "The density of states is averaged over much less than 0.1 eV, and a mean over that range differs from it.", "The anisotropic transition temperature is from equations that let the gap vary over the Fermi surface, and follow the density of states away from the Fermi level. At a quarter of that temperature, the middle 90% of the states at the Fermi level have gaps of 1.28 to 1.48 meV, a spread of 15% of their mean.", "With an eighth of the points on the mesh for the Fermi surface, λ comes out within 1%, and the transition 0.1 K higher. The density of states on the mesh for the Fermi surface is 3% above the converged one, so λ is probably about as much too high. The figure that is given for the states at the Fermi level is the converged one, and not the mesh's. The phonons' own mesh wasn't refined. At q = (0, 0, 1.5) and q = (0.5, 0, 0.5) in the reciprocal axes of the cell that is given, where a distortion would double the primitive cell, the phonons are merely interpolated, so an instability there could be missed.", "The Fermi level lies on a narrow peak, where the density of states is 63% above its mean over about 0.2 eV either way. The smeared phonons don't feel that peak, and scattering would wash it out, so λ may be too high.", "The remaining notes are on the crystal's structure and ground state.", "Spin–orbit coupling takes the ground state's density of states at the Fermi level from 0.51 to 0.67 per eV per atom. So large a change may come from a sharp peak, and is then unreliable."]}, "run_times": {"this_property": ["PBEsol single point (7 atoms, 49 k-points): 4 s on 4 vCPUs (AMD EPYC).", "PBEsol relaxation (7 atoms, 196 k-points, 8 steps): 14 s on 4 vCPUs (AMD EPYC).", "PBEsol relaxation (7 atoms, 432 k-points, 6 steps): 7 s on 16 vCPUs (AMD EPYC).", "PBEsol+SOC DFPT electron–phonon coupling with its ground state, Boltzmann resistivity and Eliashberg equations (7 atoms, 128 k-points, 16-point q-mesh, 3,456-point fine k- and q-mesh): 20 min on 60 vCPUs (AMD EPYC).", "Together these used 20 vCPU-hours."]}}